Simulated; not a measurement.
{"formula": "ScIrZn4", "space_group": "F-43m", "property": "effective masses", "method": {"name": "r²SCAN without spin–orbit coupling or phonons, as the bare bands' conductivity masses, averaged over each edge's carriers at 300 K", "program": "The DFT code and BoltzTraP2 26.3.1", "known_error": "In our tests against HSE06 with spin–orbit coupling, r²SCAN's mean masses were 8% off for the electrons of 12 semiconductors and 13% off for the holes of nine, which were mostly too light."}, "notes": ["The distance to the next band is the least at one k-point, among the states within 0.1 eV of the edge.", "Spin–orbit coupling on its heavy atoms can change the masses markedly.", "The remaining notes are on the crystal's structure and ground state.", "In an intermetallic compound, boride, carbide or silicide of a transition metal, the gap in r²SCAN can be too wide as well as too narrow."], "values": {"electron_mass_mₑ": 1.3, "electron_density_of_states_mass_mₑ": 4.6, "effective_density_of_conduction_states_at_300_K_per_cm3": 2.5e+20, "conduction_bottom_at": "W", "distance_to_the_next_conduction_band_eV": 0.17, "hole_mass_mₑ": 0.19, "hole_density_of_states_mass_mₑ": 0.63, "effective_density_of_valence_states_at_300_K_per_cm3": 1.3e+19, "valence_top_at": "W", "distance_to_the_next_valence_band_eV": 1.53}, "structure": {"cell": {"a": 6.985}, "sites": [["Sc", "4a", 0, 0, 0], ["Ir", "4c", 0.25, 0.25, 0.25], ["Zn", "16e", 0.6245, 0.6245, 0.6245]], "relaxed_in": "r²SCAN", "starting_structure": "a calculated one from the Alexandria database"}, "ground_state": {"method": "r²SCAN", "program": "dft", "energy_above_hull_meV_per_atom": 0, "magnetic_order": "none"}, "run_times": {"this_property": ["r²SCAN single point with band energies, 6 runs (6 atoms, 5×5×5 k-mesh): from 8 s (bands at 35 k-points) to 22 s (bands at 320 k-points) on 4 vCPUs (AMD EPYC), summing to 84 s.", "BoltzTraP2, band interpolation and Boltzmann transport (6 atoms, 4 bands, 387 irreducible k-points): 24 s on 4 vCPUs (Intel Xeon).", "Together these used 7.2 vCPU-minutes."]}}